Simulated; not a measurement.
{"formula": "NbPt", "space_group": "Pmma", "property": "core-level shift in X-ray photoemission", "of": {"line": "Nb 3d", "reference": "niobium, in space group 229"}, "method": {"name": "r²SCAN without spin–orbit coupling, with a core electron lifted to the Fermi level on one atom in a supercell of 32 atoms, and the valence electrons relaxed (ΔSCF). Our own script subtracts the reference crystal's result", "program": "VASP 6.6.1", "known_error": "Our only tests on magnets were ten lines of Fe, Co, Ni, NiO, Co₃Sn₂S₂, CuBi₂O₄ and VN (to which r²SCAN gives moments), of which divalent Cu's lay 1.5 eV below the measured one, and the others from 0.7 below to 0.4 above, while in ionic oxides without moments most lines were about 1 eV too high."}, "notes": ["A positive shift is a higher binding energy than the reference's. The initial-state part is from the level's depth in the ground state, and the screening part is positive where the hole is screened less well than in the reference. Satellites, vibrations and surfaces are left out.", "The level's depth is from the crystal's own cell, and the screening part from two runs of the supercell with the same settings, with the hole and without. There the hole's atom is a species of its own, and the others may have softer PAW files.", "The reference was calculated at its measured structure.", "The remaining notes are on the crystal's structure and ground state.", "A real form can lie above another if it is made at high pressure or temperature. DFT can also misrank two forms, as r²SCAN puts rutile above anatase, and hcp Co above bcc."], "caution": "The crystal's structure or ground state is in some doubt; see the notes after the results.", "values": {"binding_energy_from_the_fermi_level_eV": 203.2, "binding_energy_shift_eV": 0.9, "initial_state_part_eV": 0.99, "screening_part_eV": -0.09, "counted_from": "the Fermi level", "reference_counted_from": "the Fermi level"}, "structure": {"cell": {"a": 4.644, "b": 2.781, "c": 5.036}, "sites": [["Nb", "2e", 0.25, 0, 0.1795], ["Pt", "2f", 0.25, 0.5, 0.6727]], "relaxed_in": "r²SCAN", "starting_structure": "a calculated one from the Materials Project"}, "ground_state": {"method": "r²SCAN", "program": "our DFT code", "energy_above_hull_meV_per_atom": 20, "magnetic_order": "ferromagnetic", "kind_of_order_is_decided_in_this_method": false}, "notes_on_the_results": {"notes": ["The spins were started in the crystal's ferromagnetic order. The reference, niobium, is calculated with no moments allowed, so any shift includes what the moments themselves do.", "The remaining notes are on the crystal's structure and ground state.", "The crystal lies 20 meV per atom above another structure of this formula, one built by analogy with a form of VPt, in space group P4/mmm.", "The magnetic order is undecided, since the lowest states are too close to rank with confidence. DFT often gives a metal weak moments that the real one lacks, so this one's may not be real."]}, "run_times": {"this_property": ["VASP, r²SCAN ground state with its core levels, 2 runs: 19 s (1 atom, 23×23×23 k-mesh) and 6.6 min (4 atoms, 3,060 k-points, spin-polarised) on 16 vCPUs (AMD EPYC).", "VASP, r²SCAN ΔSCF core-level binding energy from a ground state and a core-hole run, 2 runs: 7.2 min (27 atoms, 4×4×4 k-mesh) and 21 min (32 atoms, 45 k-points, spin-polarised) on 16 vCPUs (AMD EPYC).", "Together these used 9.3 vCPU-hours.", "Its runs, timed or not, include those on its reference."]}}